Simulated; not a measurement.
{"material": "α-In₂Se₃-type In₂S₃ (fourfold side up) on α-In₂Se₃-type In₂S₃ (fourfold side down), antiparallel, under a vertical pressure of 8 GPa", "series": ["α-In₂Se₃-type In₂S₃ (fourfold side up) on α-In₂Se₃-type In₂S₃ (fourfold side down), antiparallel: the vertical pressure changes"], "method": "Plane-wave PAW DFT in VASP, with static nuclei and a dipole correction, for a free-standing stack. It's relaxed in r²SCAN+rVV10 at 380 eV and 12×12 k-points, and again in each of rev-vdW-DF2, optB86b-vdW and LDA, on that method's own lattice. The lattice is the lone layer's. HSE06-D3(BJ) gives single points on the r²SCAN+rVV10 structures, at 350 eV and 6×6 k-points. Levels are generalised Kohn–Sham ones, on the mesh and the lines of symmetry, or for HSE06 on its mesh and at the main method's edges and valleys. Spin–orbit coupling is left out unless it's named, and starts with spin were tried in r²SCAN+rVV10. Each layer's type of structure is assumed, and it may never have been made in that form. The whole upper layer is shifted along the cell's long diagonal, and at each shift only its mean place in the plane is held. Each stacking keeps its symmetry, which in the hollows is threefold. Barriers and stresses are read from a Fourier series through those energies and slopes. The pressure is a constant force on the outermost atoms, whose work the energies include. Real bilayers switch by moving their walls, so the barrier gives no coercive field. The FFT grids are set by hand, so that compared runs share them, and VASP warns wherever one is under its accurate size.", "definitions": "In the eclipsed stacking the facing anions lie over each other, and the hollow ones are a third and two thirds of the cell's long diagonal from it. A stacking's letters are its planes' sites from the bottom, with capitals for the anions and a space between layers. Two layers are parallel if the sites run the same way from the first plane of each to its second. The binding energy is against the layers alone on the same lattice, per area of one interface, and a spacing is between the facing planes of atoms. The potential's step is the electrostatic potential in the vacuum above less that below, and so is positive where the dipole points up. An electron's vacuum level is that much higher below than above. The polarisation is the dipole per area, which is ε₀ times the step. The moved electrons are those that cross the middle of a gap as the layers are put together.", "known_errors": ["Against measurements, r²SCAN+rVV10's mean absolute error, as a share of their mean, is 16% for the steps of BN's and four dichalcogenides' parallel stacks of 2 to 6 layers (chiefly Wang et al., arXiv:2108.07659, and Cao et al., arXiv:2407.20303; 14 values, mostly too low; 18% in changes between like cases, with 13 of 16 the right way; mark met); 2.8% for a BN bilayer's steps up to 1.7 GPa (arXiv:2609.30491; 5 values, mostly too high; 13% in changes between like cases, with 10 of 10 the right way; mark met); 6% for the splittings at K between the layers of WSe₂ (2 values; 36% in changes between like cases, with 1 of 1 the right way; mark met); 7% for bilayers' shear modes (10 values, mostly too low; 29% in changes between like cases, with 4 of 4 the right way; mark met); 6% for their breathing modes (7 values, mostly too low; 48% in changes between like cases, with 5 of 5 the right way; mark met); 51% for a shear wall's width in WS₂ (Weston et al., arXiv:1911.12664, who don't define it; 1 value, too high; mark missed); 0.3% for hexagonal layers' lattice constants, against their bulk crystals' (11 values, mostly too high; 2.2% in changes between like cases, with 53 of 53 the right way; mark met); 1.6% for the distances between layers' middles, against their bulk crystals' (13 values, mostly too high; 3.4% in changes between like cases, with 67 of 67 the right way; mark met). The marks are our own, and were set beforehand.", "Barriers and binding energies weren't checked against measurements. In an early sample of these bilayers, the bridge's energy differs from the RPA's by 6% (40 cases, and 30% at worst) in r²SCAN+rVV10, and by 77% (40 cases, mostly above, and 124% at worst) in HSE06-D3(BJ). Neither the RPA nor HSE06-D3(BJ) has its own spacings, on which that energy depends steeply.", "The LDA has no long-range dispersion. Its binding energies in an early sample of bilayers differ from r²SCAN+rVV10's by 34% (144 cases, mostly below, and 50% at worst).", "In an early sample, Quantum ESPRESSO differs from VASP by 7% (47 cases, mostly below, and at worst −9.9 against +1.9 mV) in the step, and 11% (56 cases, mostly below, and 18% at worst) in the bridge's energy. Each such percentage is the sum of the differences' sizes over the sum of the values'. A later case can differ by more than the sample's worst.", "A Janus layer's own step differs between the codes through Quantum ESPRESSO's potentials, which were made for PBE. In one MoSSe layer its step is 11% under VASP's with PseudoDojo's and 5% over with SG15's, while harder potentials move VASP's by under 2%.", "Band edges and gaps weren't checked against measurements. These methods' gaps, HSE06's included, are usually under a free layer's quasiparticle gap.", "Sliding needn't be the easiest way out of a hollow, since a layer of this type can also change into its β form. "], "doubts": ["Some of these results are doubtful; see the notes after them."], "layers_from_the_bottom": [{"layer": "α-In₂Se₃-type In₂S₃ (fourfold side down)", "structure": "of α-In₂Se₃'s type", "r²SCAN+rVV10": {"own_lattice_constant_A": 3.868, "strain_percent": 0.0, "size_of_its_own_step_V": 1.64}}, {"layer": "α-In₂Se₃-type In₂S₃ (fourfold side up)", "structure": "of α-In₂Se₃'s type", "r²SCAN+rVV10": {"own_lattice_constant_A": 3.868, "strain_percent": 0.0, "size_of_its_own_step_V": 1.64}}], "symmetry": "The two hollow stackings are each other's mirror images, with the same energy and opposite dipoles. So only the first is listed, and the bridge and the eclipsed stacking have no vertical dipole.", "lattice_constant_A": {"r²SCAN+rVV10": 3.868, "LDA": 3.824}, "stackings": {"first hollow": {"sites": "AbBcA BaCcB", "spacing_A": {"r²SCAN+rVV10": 2.353, "LDA": 2.203}, "potential's_step_mV": {"r²SCAN+rVV10": 8.0, "LDA": 45.1, "HSE06-D3(BJ)": -9.1}, "upward_force_left_on_the_upper_layer_eV_per_A_per_cell": {"HSE06-D3(BJ)": -0.174}, "electrons_moved_up_1e12_per_cm2": {"r²SCAN+rVV10": [-1.55]}, "rise_of_the_mean_potential_at_the_atoms_between_the_layers_mV": {"r²SCAN+rVV10": 6.0, "LDA": 42.9, "HSE06": -12.6}, "shear_mode_of_rigid_layers_per_cm": {"r²SCAN+rVV10": 33.1, "LDA": 34.2}, "breathing_mode_of_rigid_layers_per_cm": {"r²SCAN+rVV10": 55.4, "LDA": 57.4}, "gap_eV": {"r²SCAN+rVV10": 0.908, "LDA": 0.371, "HSE06": 1.362}, "valence_and_conduction_edges_against_the_vacuum_above_eV": {"r²SCAN+rVV10": [-5.027, -4.12], "LDA": [-4.881, -4.51], "HSE06": [-5.305, -3.943]}, "their_places": {"r²SCAN+rVV10": ["0.39 of the way from Γ to K, with 50% and 50% on the layers from the bottom", "Γ, with 52% and 48% on the layers from the bottom"], "HSE06": ["0.39 of the way from Γ to K, with 49% and 51% on the layers from the bottom", "Γ, with 56% and 44% on the layers from the bottom"]}}, "bridge": {"sites": "midway between the hollows"}, "eclipsed": {"sites": "AbBcA AcBbA", "energy_over_the_first_hollow_meV_per_cell": {"r²SCAN+rVV10": 576.37, "LDA": 592.72, "HSE06-D3(BJ)": 637.27}, "spacing_A": {"r²SCAN+rVV10": 3.101, "LDA": 3.003}, "upward_force_left_on_the_upper_layer_eV_per_A_per_cell": {"HSE06-D3(BJ)": -0.14}}}, "sliding_between_the_hollows": {"change_in_the_step_from_the_first_to_the_second_mV": {"r²SCAN+rVV10": -16.1, "LDA": -90.3, "HSE06-D3(BJ)": 18.2}, "half_the_change_in_polarisation_pC_per_m": {"r²SCAN+rVV10": 0.071, "LDA": 0.4, "HSE06-D3(BJ)": 0.08}, "methods_agree_on_that_change's_sign": "no"}, "r²SCAN+rVV10_along_the_long_diagonal": {"shift_from_the_eclipsed_stacking_A": [0.0, 2.233], "energy_meV_per_cell": [576.37, 0.0], "spacing_A": [3.101, 2.353], "potential's_step_mV": [0.0, 8.0]}, "r²SCAN+rVV10_structure_in_the_first_hollow": {"cell_A": [[3.3495, -1.9338, 0.0], [3.3495, 1.9338, 0.0], [0.0, 0.0, 30.0]], "fractional_positions": {"S": "0.0000 0.0000 0.2577; 0.3333 0.3333 0.3710; 0.0000 0.0000 0.4607; 0.3333 0.3333 0.5391; 0.6667 0.6667 0.6290; 0.3333 0.3333 0.7424", "In": "0.3333 0.3333 0.2930; 0.6667 0.6667 0.4226; 0.0000 0.0000 0.5775; 0.6667 0.6667 0.7070"}}, "notes_on_the_results": {"doubts": ["A layer's own planes slip into another stacking at these shifts from the eclipsed one, with these energies a cell over the first hollow: in r²SCAN+rVV10 at 1.1 Å (−288 meV), 2.8 Å (−555 meV) and 3.3 Å (−509 meV); in rev-vdW-DF2 at 1.1 Å (−305 meV), 2.8 Å (−595 meV) and 3.4 Å (−549 meV); in optB86b-vdW at 1.1 Å (−324 meV), 2.8 Å (−632 meV) and 3.4 Å (−586 meV); in LDA at 1.1 Å (−317 meV), 2.8 Å (−629 meV) and 3.3 Å (−586 meV). Holding its mean place shears it, which can set that off. Those points are left out below, and where one lies between the hollows no barrier, stress or wall is given. In the hollows the layers may keep their form only by symmetry."]}, "run_times": ["r²SCAN+rVV10 relaxation in VASP, 3 runs (5 atoms): 184 to 215 s each on 8 vCPUs (AMD EPYC).", "r²SCAN+rVV10 relaxation in VASP, 21 runs (5 to 10 atoms): 323 to 2,472 s each on 16 vCPUs (AMD EPYC, Intel Xeon).", "r²SCAN+rVV10 single point and bands in VASP (10 atoms): 354 s on 16 vCPUs (AMD EPYC).", "r²SCAN+rVV10 single points in VASP (10 atoms): 638 s on 16 vCPUs (Intel Xeon).", "rev-vdW-DF2 relaxation in VASP, 6 runs (5 to 10 atoms): 113 to 692 s each on 8 vCPUs (AMD EPYC, Intel Xeon).", "rev-vdW-DF2 relaxation in VASP, 8 runs (10 atoms): 1,081 to 2,105 s each on 16 vCPUs (AMD EPYC, Intel Xeon).", "rev-vdW-DF2 single point and bands in VASP (10 atoms): 183 s on 16 vCPUs (AMD EPYC).", "rev-vdW-DF2 single point and bands with spin–orbit coupling in VASP (10 atoms): 844 s on 32 vCPUs (AMD EPYC).", "rev-vdW-DF2 single points in VASP (10 atoms): 578 s on 8 vCPUs (AMD EPYC).", "optB86b-vdW relaxation in VASP, 6 runs (5 to 10 atoms): 209 to 582 s each on 8 vCPUs (AMD EPYC, Intel Xeon).", "optB86b-vdW relaxation in VASP, 8 runs (10 atoms): 1,016 to 2,035 s each on 16 vCPUs (AMD EPYC, Intel Xeon).", "optB86b-vdW single point and bands in VASP (10 atoms): 224 s on 16 vCPUs (AMD EPYC).", "optB86b-vdW single points in VASP (10 atoms): 411 s on 8 vCPUs (AMD EPYC).", "LDA relaxation in VASP, 6 runs (5 to 10 atoms): 53 to 709 s each on 8 vCPUs (AMD EPYC, Intel Xeon).", "LDA relaxation in VASP, 8 runs (10 atoms): 221 to 1,885 s each on 16 vCPUs (AMD EPYC, Intel Xeon).", "LDA single point and bands in VASP (10 atoms): 277 s on 16 vCPUs (AMD EPYC).", "LDA single points in VASP (10 atoms): 432 s on 8 vCPUs (Intel Xeon).", "HSE06-D3(BJ) single point in VASP, 3 runs (10 atoms): 1,133 to 3,013 s each on 32 vCPUs (AMD EPYC).", "r²SCAN+rVV10 single points with spin in VASP (10 atoms): 869 s on 16 vCPUs (AMD EPYC).", "r²SCAN+rVV10 single points of the layers, together and alone, in VASP (10 atoms): 345 s on 16 vCPUs (AMD EPYC)."]}